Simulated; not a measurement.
{"formula": "TiOs", "space_group": "Pm-3m", "property": "relaxed structure and formation energy", "method": {"name": "r²SCAN", "program": "our DFT code", "known_error": "On alloys and other crystals with few anions or none in our tests, it missed measured formation enthalpies by 0.05 eV per atom and volumes by 1.5% on average. Its competing phases and elements may have used one too. Put on one zero, their energies agreed within 0.13 meV per atom in nine of ten, but about one magnetic run in fifty ended in another state."}, "notes": ["A learned potential took the relaxation's first steps, and DFT finished it. No distortion of lower symmetry was looked for, except any that an order of spins or orbitals brings, so the crystal may be unstable against one.", "The values with spin–orbit coupling rest on a further run, with no atom moved. All the others leave it out. In our tests on six compounds, our DFT code and VASP differed by 0.01 eV per atom on average in the coupling's effect on the formation energy.", "The hull is built from a list of measured and predicted phases of these elements, in the same method. Most of those were relaxed by a learned potential and then loosely by DFT, which in a few left the potential's cell as it was.", "In our tests the cohesive energies of 22 transition metals missed by 0.4 eV per atom on average, and a compound carries its elements' errors in proportion.", "The states at the Fermi level are averaged over about 0.1 eV.", "The formation energy is relative to ω-Ti (lower in r²SCAN than its usual form) and hcp Os.", "Our list of phases has no other structure of this formula, so none was compared."], "values": {"formation_energy_eV_per_atom": -0.806, "energy_above_hull_meV_per_atom": 0, "cohesive_energy_eV_per_atom": 7.21, "band_gap_eV": 0.0, "states_at_fermi_level_per_eV_per_atom": 0.16, "unenhanced_sommerfeld_coefficient_mJ_per_K2_per_mol_of_atoms": 0.39, "density_g_per_cm3": 13.52, "volume_Å3_per_atom": 14.62, "magnetic_order": "none", "formation_energy_with_spin_orbit_eV_per_atom": -0.796, "band_gap_with_spin_orbit_eV": 0.0, "states_at_fermi_level_with_spin_orbit_per_eV_per_atom": 0.16, "dimensions_of_bonding": 3, "is_polar": false, "nearest_neighbours_Å": {"Ti–Os": 2.67}, "neighbours": {"Ti": "8 Os at 2.67 Å and 6 Ti at 3.08 Å", "Os": "8 Ti at 2.67 Å and 6 Os at 3.08 Å"}, "lowest_mixture_of_other_formulas": [{"formula": "Ti3Os2", "space_group": "P4/mmm", "share_of_atoms": 0.833, "formation_energy_eV_per_atom": -0.637, "structure_is_from": "Alexandria"}, {"formula": "Os", "share_of_atoms": 0.167}], "energy_above_that_mixture_meV_per_atom": -275}, "measured": ["Measured at an unlisted temperature: a = 3.080 Å (Russian Metallurgy, page 147, 1971; COD 1537945). The relaxed volume is 0.1% larger.", "Measured: band gap 0 eV (B2, a metal, no gap).", "Measured: volume 14.61 Å³/atom (diffraction).", "Measured: volume 14.47 Å³/atom (diffraction)."], "structure": {"cell": {"a": 3.081}, "sites": [["Ti", "1a", 0, 0, 0], ["Os", "1b", 0.5, 0.5, 0.5]], "relaxed_in": "r²SCAN", "before_relaxation": {"source": "a measured one from the Crystallography Open Database", "space_group": "Pm-3m", "cell": {"a": 3.08}, "sites": [["Ti", "1a", 0, 0, 0], ["Os", "1b", 0.5, 0.5, 0.5]]}}, "notes_on_the_results": {"notes": ["The relaxed crystal is itself among the listed phases, one from the Materials Project, and the Materials Project or the COD lists a sample in its space group.", "No lower state came from starting with parallel spins.", "Its electrons could fill whole bands, but these overlap the next by at least 1.36 eV."]}, "run_times": {"relaxation_and_ground_state": ["Our DFT code, r²SCAN single point, 4 runs (2 atoms): from 5 s (2,048 k-points, light settings) to 8 s (2,048 k-points, spin-polarised, light settings) on 4 vCPUs (Intel Xeon), summing to 26 s.", "Our DFT code, r²SCAN relaxation, 2 runs (2 atoms, 4 steps): 5 s (3,456 k-points) and 13 s (6,750 k-points) on 4 vCPUs (Intel Xeon).", "Our DFT code, r²SCAN single point with band energies (2 atoms, 1,458 k-points, bands at 231 k-points): 6 s on 4 vCPUs (Intel Xeon).", "Our DFT code, r²SCAN single point with density of states (2 atoms, 4,394 k-points): 7 s on 4 vCPUs (Intel Xeon).", "Our DFT code, r²SCAN+SOC single point with density of states (2 atoms, 4,394 k-points): 11 s on 4 vCPUs (Intel Xeon).", "Together these used 4.5 vCPU-minutes."]}}